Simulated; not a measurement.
{"formula": "Ag5MnBr12", "space_group": "C2/m", "property": "plasma frequency and Fermi velocity", "method": {"name": "r²SCAN+rVV10", "program": "The DFT code and BoltzTraP2 26.3.1", "known_error": "In our tests on 28 metals, its plasma frequencies missed the measured ones by 13% in the median and were mostly too high, most of all in the magnets Fe and FeSn, at 1.7 and 2.6 times the measured."}, "notes": ["BoltzTraP2 interpolated the bands from 2846 irreducible k-points. The sums over the Fermi surface are at 300 K, without spin–orbit coupling. The plasma frequency is Drude's, unscreened. All electrons are taken to have one mean free path λ, which isn't calculated. Correlations that make electrons heavier are left out.", "These are the figures of the magnetic order that is given, and can change much with that order.", "The remaining notes are on the crystal's structure and ground state.", "Without a U, r²SCAN+rVV10 can turn an insulating oxide or halide with moments into a metal.", "r²SCAN+rVV10 can give a metal moments that are too large, or that the real one lacks, and can choose the wrong order."], "structure": {"cell": {"a": 6.615, "b": 12.043, "c": 12.223, "beta": 79.66}, "sites": [["Ag", "2a", 0, 0, 0], ["Ag", "4g", 0, 0.3328, 0], ["Ag", "4h", 0, 0.1688, 0.5], ["Mn", "2d", 0, 0.5, 0.5], ["Br", "4i", 0.1676, 0, 0.6262], ["Br", "4i", 0.2683, 0, 0.1293], ["Br", "8j", 0.1304, 0.3464, 0.6242], ["Br", "8j", 0.2293, 0.1678, 0.8704]], "relaxed_in": "r²SCAN+rVV10", "starting_structure": "a calculated one from the Alexandria database"}, "values": {"plasma_frequency_eV": 1.03, "rms_fermi_velocity_1e5_m_per_s": 1.35, "resistivity_times_mean_free_path_1e-16_ohm_m2": 69.5, "lowest_plasma_frequency_eV": 0.89, "highest_plasma_frequency_eV": 1.18, "resistivity_times_mean_free_path_along_best_axis_1e-16_ohm_m2": 56.1, "resistivity_times_mean_free_path_along_worst_axis_1e-16_ohm_m2": 86.0, "spin_polarisation_of_current_percent": 88}, "ground_state": {"method": "r²SCAN+rVV10", "program": "dft", "energy_above_hull_meV_per_atom": 40, "magnetic_order": "ferrimagnetic"}, "notes_on_the_results": {"notes": ["The plasma frequency is 1.18 eV at 13° from the normal to the bc plane, 1.00 along b and 0.89 at 13° from c, with a root mean square of 1.03.", "The resistivity times λ is 56.1 × 10⁻¹⁶ Ω m² at 12° from the normal to the bc plane, 73.0 along b and 86.0 at 12° from c, with a harmonic mean of 69.5.", "The mean plasma frequency is 1.00 eV for the majority spin and 0.25 eV for the minority spin, which add in squares. In these sums the two spins have 0.53 and 0.06 states per eV and atom, with root-mean-square velocities of 1.38 and 1.02 × 10⁵ m/s. With one relaxation time, the current's spin polarisation is 88%, in favour of the majority spin."]}, "run_times": {"this_property": ["r²SCAN+rVV10 single point with band energies, 21 runs (18 atoms, 192 k-points, spin-polarised): from 37 s (bands at 60 k-points) to 2.8 min (bands at 320 k-points) on 16 vCPUs, summing to 41 min.", "BoltzTraP2, band interpolation and Boltzmann transport, 5 runs (18 atoms): from 3 s (18 bands, 60 irreducible k-points) to 48 s (19 bands, 2,846 irreducible k-points) on 4 vCPUs (AMD EPYC), summing to 65 s.", "Together these used 11 vCPU-hours."]}}